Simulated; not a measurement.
{"formula": "CaZnGeO4", "space_group": "Cmcm", "property": "refractive index and optical absorption", "method": {"name": "r²SCAN by independent particles, moved to HSE06's gap, without excitons, local fields, phonons or spin–orbit coupling", "program": "dft", "known_error": "In our tests on 54 crystals with direct gaps over 1.2 eV, it missed the refractive index measured below the gap by 3% on average, while Abbe numbers were about a quarter too high, and absorption near the edge was often only half the measured."}, "notes": ["The remaining notes are on the crystal's structure and ground state.", "The gap in r²SCAN is typically 20 to 30% too narrow, by our tests."], "structure": {"cell": {"a": 6.075, "b": 9.252, "c": 6.37}, "sites": [["Ca", "4a", 0, 0, 0], ["Zn", "4c", 0, 0.3435, 0.25], ["Ge", "4c", 0, 0.6414, 0.25], ["O", "8f", 0, 0.2516, 0.5232], ["O", "8g", 0.2205, 0.5146, 0.25]], "relaxed_in": "r²SCAN", "starting_structure": "a calculated one from the Alexandria database"}, "values": {"refractive_index_at_long_wavelengths": 1.78, "electronic_permittivity": 3.19, "refractive_index_at_589_nm": 1.81, "refractive_index_at_589_nm_by_polarisation": {"along a": 1.77, "along b": 1.83, "along c": 1.84}, "birefringence_at_long_wavelengths": 0.064, "birefringence_at_589_nm": 0.068, "abbe_number": 41, "onset_of_direct_absorption_at_1_per_μm_eV": 4.55, "onset_above_band_gap_eV": 0.32, "onset_of_direct_absorption_at_10_per_μm_eV": 5.44, "direct_absorption_at_589_nm_per_μm": 0, "efficiency_of_an_ideal_solar_cell_0.5_μm_thick_by_direct_absorption_percent": 0.0}, "ground_state": {"method": "r²SCAN", "program": "dft", "energy_above_hull_meV_per_atom": 36, "magnetic_order": "none"}, "notes_on_the_results": {"notes": ["Every transition is moved up by 1.20 eV, which makes the least direct gap 4.23 eV, as in HSE06. That is also its band gap.", "The transition across r²SCAN's least direct gap, at Γ, is forbidden or nearly so: its Kane energy 2|p|²/m is under 0.01 eV. The first transition at that point whose mean Kane energy is 1 eV or more lies 0.25 eV higher.", "Direct absorption that is under 1 per μm, but can still matter in a thick piece, begins at the least direct gap of 4.23 eV.", "Some polarisation reaches 1 per μm at 4.49 eV, and at 4.71 eV all of them do, a spread of 0.23 eV. By axis, it is first reached at 4.49 eV along a, 4.71 eV along b and 4.63 eV along c.", "Up to 11 eV, the mean ε₂, smoothed, has a peak of 3.8 at 9.9 eV.", "The onsets share the error of HSE06's gap. In our tests on crystals other than halides to which it gave 4 to 6 eV, HSE06 missed 14 measured band gaps by 0.4 eV on average, nearly always too narrow, and 28 edges of absorption by as much, either way."]}, "run_times": {"this_property": ["HSE06 single point with band energies (14 atoms, 36 k-points, bands at 3 k-points): 17 s on 16 vCPUs (AMD EPYC).", "r²SCAN single point with independent-particle optics, 2 runs (14 atoms, 90 k-points): 16 s (1 k-point for the optics, 32 empty bands) and 2.2 min (50 empty bands) on 4 vCPUs (AMD EPYC).", "Together these used 14 vCPU-minutes."]}}